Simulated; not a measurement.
{"material": "amorphous SiO₂/largely crystalline HfO₂ with an oxide layer of 75% Gd and 25% B", "family": "dipole layers between amorphous silica and largely crystalline hafnia", "design": {"dopant": "B", "codopant": "Gd", "share": 75}, "added_cations_1e14_per_cm2": {"B": 1.81, "Gd": 5.44}, "method": "Learned potentials made this structure. NEP89 quenched the two films, and PET-MAD relaxed them, and then, with every mass set to 25 u, melted the middle of the stack at 5000 K, held it at 3200 K for 4.5 ps, cooled it to 1400 K in 9 ps and then to 100 K, and relaxed it. r²SCAN in VASP at 420 eV (PAW, Γ point, dipole correction) then relaxed it for up to 12 steps, towards 0.12 eV/Å. Atoms tagged 0 stayed where the potentials put them, and those tagged 2 moved as one body. A threshold shift is the vacuum step of a blank, which is the same stack with a layer of HfO₂, less this stack's. The learned potential is poor for open 4f shells, so it melted Y in place of Gd, and only the DFT relaxation tells the two apart. There Gd is trivalent, with its 4f electrons held in the core, so their levels are left out of the gap. Our DFT code has no PAW file of Eu, Gd or Yb with 4f in the core, so VASP calculated these cells. The undoped ones are our DFT code's.", "check_against_measurements": "This method missed its check: for six elements, differences between mean shifts were 0.32 V off, where 0.25 was allowed and predicting no change gives 0.44. That supports a large change's direction, and not its size. The other quantities are unchecked. No measured shift was compared for B. Measured with Gd alone, in other stacks: about −0.35 V from a cap of unknown dose, though +0.11 V without the gate's silicon overlayer (Caraveo-Frescas et al., Applied Physics Letters, 2012).", "limits": "There is no silicon channel, gate metal or fixed charge, and the layer was put at the interface by hand. The potentials have no explicit long-range electrostatics. PET-MAD's energies favour large dipoles more than r²SCAN's do, so it probably exaggerates differences between layers. The slab's free faces can set its gap. The melt's height is fixed by an assumed volume for each oxide, which the added thickness mostly repeats.", "note": "This is one small glass. Its step scatters from glass to glass by 0.6 to 1.2 V, depending on the layer, so only the mean of many is a prediction. A state's shares are of its weight inside VASP's PAW spheres, and another division would give other shares.", "zero_of_the_shifts": "The blank only adds HfO₂ to HfO₂, which should shift nothing, yet its vacuum step lies 0.26 ± 0.05 V from that of the stack with no layer, for an unknown cause. So the zero of these shifts is unsure by about that much, and those from the blank were mostly more negative than the measured ones.", "threshold_shift_of_all_cells_V": {"mean": -0.361, "standard_error": 0.087, "cells": 128, "mean_from_the_stack_with_no_layer": -0.096}, "r2SCAN": {"vacuum_step_hafnia_less_silica_eV": -1.868, "slab_gap_eV": 3.906, "highest_filled_state_shares": {"O": 0.97, "Si": 0.01, "Hf": 0.01, "B": 0.0, "Gd": 0.02}, "lowest_empty_state_shares": {"O": 0.14, "Si": 0.0, "Hf": 0.86, "B": 0.0, "Gd": 0.0}, "threshold_shift_V": 0.765, "largest_force_left_eV_per_angstrom": 0.379, "dopants": {"B": {"effective_coordination_number": 2.46, "oxygen_bond_angstrom": 1.317, "share_of_its_oxygens_on_Si": 0.0, "share_of_its_oxygens_on_Hf": 0.6}, "Gd": {"effective_coordination_number": 5.66, "oxygen_bond_angstrom": 2.309, "share_of_its_oxygens_on_Si": 0.44, "share_of_its_oxygens_on_Hf": 0.52}}, "Si_O_Si_bridges": 43, "oxygens_on_one_Si": 10, "O_O_bonds": 0}, "structure_from_the_learned_potentials": {"cell_angstrom": [10.5, 10.5, 29.0], "elements": "O Si O Si O O Si Si O Si O Si O O O O Si O O O O Si Si O O O Si O O O O O Si O O O O Si O O O O Si O O Si Si Si O O O Si O O Si O O O O O O Si Si O O O O O Si Si Si Si O O O O O Hf O Hf O Hf O O O O Hf O O O Hf O O O Hf Hf O O O O O Hf O O O Hf O O O O O Hf Hf Hf Hf Hf Hf O O Hf O O O O Hf Hf O Hf O O Hf O Hf O O O O Hf Hf Hf O O O O O B O O O Gd O O O B O Gd Gd O Gd O O Gd Gd O", "tags": "11000111100000111010100001100110101010001001010000001100100111111111110012121112111122121221121111122122122212211212212221221212222211112212121111111111111111111111", "positions_angstrom": [[2.208, 9.907, 13.063], [6.846, 2.52, 11.294], [5.775, 4.204, 5.549], [0.482, 7.724, 6.192], [7.397, 4.171, 7.559], [4.802, 4.816, 10.352], [5.486, 10.407, 10.854], [4.467, 7.957, 11.923], [6.34, 3.49, 12.484], [7.151, 4.893, 6.112], [1.87, 5.605, 8.428], [2.647, 4.184, 8.438], [4.549, 8.046, 6.45], [10.038, 4.964, 7.424], [6.914, 2.676, 9.659], [7.364, 5.421, 10.212], [5.818, 5.927, 9.894], [0.224, 9.252, 5.648], [7.985, 7.715, 9.601], [6.677, 8.81, 7.563], [5.787, 1.304, 11.517], [1.114, 0.074, 6.1], [10.056, 5.0, 5.792], [2.691, 8.866, 8.353], [0.391, 0.531, 7.469], [2.415, 1.717, 11.79], [1.959, 3.241, 11.382], [0.072, 7.45, 7.768], [1.223, 1.496, 5.319], [10.008, 6.01, 9.885], [2.498, 4.29, 12.456], [8.544, 4.627, 5.288], [2.912, 9.319, 9.868], [0.797, 4.043, 5.312], [0.302, 3.173, 11.319], [3.434, 2.932, 5.603], [6.787, 9.974, 10.0], [5.918, 7.465, 7.081], [4.088, 4.281, 7.702], [10.306, 6.548, 5.31], [4.116, 7.4, 13.4], [8.363, 1.619, 7.654], [0.286, 5.98, 8.448], [2.532, 3.538, 9.9], [2.669, 10.062, 6.154], [8.026, 6.576, 13.474], [9.507, 0.617, 8.276], [7.537, 9.067, 8.909], [5.611, 6.534, 8.373], [2.092, 7.518, 6.14], [8.942, 9.605, 8.381], [4.738, 3.371, 6.506], [8.377, 2.184, 11.735], [9.817, 1.277, 9.711], [7.131, 2.637, 8.043], [1.788, 3.089, 7.566], [8.613, 6.994, 12.01], [5.706, 2.26, 7.276], [6.842, 6.506, 6.144], [6.646, 5.758, 13.487], [4.213, 10.307, 9.878], [9.856, 1.85, 11.213], [6.834, 7.845, 15.853], [5.575, 7.065, 11.136], [7.636, 8.234, 17.253], [3.241, 8.068, 10.864], [5.125, 9.454, 12.174], [1.631, 10.076, 10.459], [1.582, 0.322, 11.928], [8.554, 6.498, 10.463], [1.808, 2.898, 5.928], [3.081, 8.616, 6.788], [9.194, 4.073, 16.173], [2.13, 8.997, 23.708], [7.523, 5.551, 18.105], [5.63, 8.995, 23.704], [0.534, 8.194, 17.358], [0.393, 6.783, 19.527], [9.22, 5.479, 20.054], [3.881, 2.598, 23.27], [2.305, 9.005, 16.036], [3.914, 1.531, 19.532], [5.603, 9.011, 15.9], [8.149, 1.776, 14.69], [3.883, 4.067, 21.879], [7.383, 4.066, 21.888], [9.169, 4.319, 18.096], [2.139, 6.554, 23.652], [2.06, 7.962, 19.62], [0.38, 4.07, 21.891], [7.38, 2.593, 23.275], [2.227, 2.652, 19.847], [5.815, 7.981, 19.452], [9.13, 6.553, 23.659], [3.911, 6.746, 19.496], [3.857, 3.092, 15.785], [0.494, 0.099, 18.094], [7.786, 7.861, 14.522], [2.129, 5.45, 20.013], [2.134, 3.746, 23.7], [7.385, 1.341, 21.688], [5.565, 9.398, 18.048], [3.889, 6.595, 21.694], [0.373, 1.344, 21.693], [3.914, 0.131, 17.966], [5.633, 5.184, 22.176], [0.378, 9.316, 21.894], [7.384, 6.594, 21.697], [9.202, 8.048, 19.39], [3.879, 9.315, 21.887], [9.129, 3.744, 23.708], [0.551, 1.399, 19.628], [2.067, 4.075, 18.349], [3.882, 7.846, 23.281], [2.23, 9.405, 18.203], [0.38, 7.849, 23.288], [9.131, 5.185, 22.184], [2.214, 0.124, 19.996], [5.632, 1.301, 23.64], [7.381, 7.846, 23.284], [3.88, 1.34, 21.688], [9.146, 0.405, 19.912], [7.383, 9.313, 21.89], [5.632, 6.551, 23.654], [9.146, 9.596, 17.973], [0.379, 2.597, 23.278], [5.583, 2.615, 19.786], [5.632, 10.429, 22.171], [0.383, 6.596, 21.702], [9.129, 8.996, 23.712], [2.129, 10.432, 22.177], [5.628, 3.743, 23.701], [7.463, 6.815, 19.576], [5.551, 0.089, 19.987], [0.157, 3.004, 18.573], [3.887, 8.065, 17.891], [2.129, 1.305, 23.645], [9.129, 10.433, 22.178], [7.216, 1.383, 19.627], [2.134, 5.186, 22.178], [3.732, 5.455, 17.927], [9.127, 1.302, 23.651], [7.837, 2.916, 18.584], [5.612, 5.541, 20.033], [3.784, 2.856, 17.888], [8.651, 0.851, 15.352], [1.484, 6.835, 15.553], [1.906, 3.74, 16.323], [9.117, 5.537, 14.09], [7.38, 3.926, 14.626], [3.831, 1.428, 14.867], [3.949, 4.784, 14.735], [9.153, 10.412, 16.046], [1.348, 8.0, 16.219], [0.454, 5.511, 17.967], [3.796, 9.926, 14.387], [4.645, 4.965, 12.538], [0.013, 0.706, 12.17], [0.431, 4.953, 15.18], [7.306, 0.077, 18.083], [6.036, 6.47, 16.069], [3.932, 6.673, 15.726], [5.782, 4.142, 18.209], [5.847, 3.409, 16.141]]}, "structure_after_r2SCAN": {"cell_angstrom": [10.5, 10.5, 29.0], "elements": "O Si O Si O O Si Si O Si O Si O O O O Si O O O O Si Si O O O Si O O O O O Si O O O O Si O O O O Si O O Si Si Si O O O Si O O Si O O O O O O Si Si O O O O O Si Si Si Si O O O O O Hf O Hf O Hf O O O O Hf O O O Hf O O O Hf Hf O O O O O Hf O O O Hf O O O O O Hf Hf Hf Hf Hf Hf O O Hf O O O O Hf Hf O Hf O O Hf O Hf O O O O Hf Hf Hf O O O O O B O O O Gd O O O B O Gd Gd O Gd O O Gd Gd O", "tags": "11000111100000111010100001100110101010001001010000001100100111111111110012121112111122121221121111122122122212211212212221221212222211112212121111111111111111111111", "positions_angstrom": [[2.378, 9.886, 13.091], [6.916, 2.428, 11.253], [5.775, 4.204, 5.549], [0.482, 7.724, 6.192], [7.397, 4.171, 7.559], [4.927, 4.697, 10.298], [5.498, 10.398, 10.809], [4.584, 7.88, 11.831], [6.469, 3.423, 12.412], [7.151, 4.893, 6.112], [1.87, 5.605, 8.428], [2.647, 4.184, 8.438], [4.549, 8.046, 6.45], [10.038, 4.964, 7.424], [6.981, 2.623, 9.653], [7.46, 5.382, 10.152], [5.903, 5.838, 9.821], [0.224, 9.252, 5.648], [7.971, 7.709, 9.592], [6.677, 8.81, 7.563], [5.826, 1.262, 11.521], [1.114, 0.074, 6.1], [10.056, 5.0, 5.792], [2.691, 8.866, 8.353], [0.391, 0.531, 7.469], [2.469, 1.691, 11.77], [1.989, 3.204, 11.38], [0.072, 7.45, 7.768], [1.223, 1.496, 5.319], [10.055, 6.004, 9.887], [2.429, 4.254, 12.522], [8.544, 4.627, 5.288], [2.93, 9.288, 9.864], [0.797, 4.043, 5.312], [0.336, 3.106, 11.322], [3.434, 2.932, 5.603], [6.798, 10.011, 9.957], [5.918, 7.465, 7.081], [4.088, 4.281, 7.702], [10.306, 6.548, 5.31], [4.33, 7.318, 13.316], [8.363, 1.619, 7.654], [0.286, 5.98, 8.448], [2.564, 3.573, 9.925], [2.669, 10.062, 6.154], [8.438, 6.358, 13.404], [9.507, 0.617, 8.276], [7.537, 9.067, 8.909], [5.611, 6.534, 8.373], [2.092, 7.518, 6.14], [8.942, 9.605, 8.381], [4.738, 3.371, 6.506], [8.445, 2.127, 11.786], [9.824, 1.212, 9.742], [7.131, 2.637, 8.043], [1.788, 3.089, 7.566], [8.726, 7.02, 11.947], [5.706, 2.26, 7.276], [6.842, 6.506, 6.144], [7.032, 5.58, 13.497], [4.199, 10.321, 9.879], [9.924, 1.76, 11.238], [7.349, 7.586, 15.822], [5.673, 6.954, 11.085], [8.135, 8.026, 17.232], [3.346, 8.016, 10.805], [5.235, 9.375, 12.085], [1.659, 9.996, 10.528], [1.681, 0.273, 11.978], [8.604, 6.504, 10.426], [1.808, 2.898, 5.928], [3.081, 8.616, 6.788], [9.953, 3.742, 15.695], [2.841, 8.873, 23.339], [8.345, 5.405, 17.702], [6.342, 8.87, 23.335], [1.046, 7.973, 17.218], [1.028, 6.62, 19.192], [9.888, 5.349, 19.722], [4.592, 2.473, 22.901], [2.823, 8.729, 15.876], [4.612, 1.418, 19.161], [6.189, 8.794, 15.716], [8.613, 1.275, 14.51], [4.594, 3.943, 21.51], [8.094, 3.941, 21.519], [9.907, 4.126, 17.576], [2.85, 6.43, 23.283], [2.707, 7.796, 19.348], [1.091, 3.946, 21.522], [8.091, 2.468, 22.906], [2.915, 2.486, 19.486], [6.456, 7.836, 19.267], [9.841, 6.429, 23.29], [4.585, 6.578, 19.204], [4.398, 2.974, 15.497], [1.167, -0.071, 17.785], [8.374, 7.531, 14.57], [2.813, 5.294, 19.703], [2.845, 3.621, 23.331], [8.096, 1.216, 21.319], [6.247, 9.25, 17.866], [4.6, 6.471, 21.325], [1.084, 1.22, 21.324], [4.562, -0.026, 17.654], [6.344, 5.06, 21.807], [1.089, 9.191, 21.525], [8.094, 6.469, 21.328], [9.854, 7.924, 19.18], [4.59, 9.191, 21.518], [9.84, 3.62, 23.339], [1.244, 1.256, 19.284], [2.698, 3.929, 18.031], [4.593, 7.722, 22.912], [2.891, 9.237, 17.976], [1.091, 7.724, 22.918], [9.842, 5.061, 21.815], [2.907, -0.012, 19.673], [6.343, 1.177, 23.271], [8.092, 7.721, 22.915], [4.59, 1.216, 21.319], [9.839, 0.28, 19.571], [8.094, 9.188, 21.521], [6.343, 6.427, 23.284], [9.826, 9.426, 17.771], [1.09, 2.473, 22.909], [6.282, 2.49, 19.347], [6.343, 10.305, 21.802], [1.094, 6.472, 21.333], [9.84, 8.872, 23.343], [2.84, 10.308, 21.808], [6.339, 3.619, 23.332], [8.154, 6.666, 19.189], [6.254, -0.012, 19.647], [0.802, 2.854, 18.295], [4.547, 7.953, 17.695], [2.84, 1.181, 23.276], [9.84, 10.308, 21.809], [7.92, 1.31, 19.244], [2.845, 5.062, 21.809], [4.304, 5.325, 17.622], [9.838, 1.178, 23.282], [8.52, 2.776, 18.116], [6.321, 5.388, 19.645], [4.45, 2.724, 17.533], [9.202, 0.376, 15.124], [1.855, 6.662, 15.296], [2.451, 3.528, 16.059], [9.606, 5.267, 13.687], [8.051, 3.49, 14.186], [4.316, 1.372, 14.491], [4.214, 4.741, 14.583], [9.8, 9.963, 15.768], [1.787, 7.771, 16.036], [1.129, 5.33, 17.686], [4.141, 9.825, 14.269], [4.96, 4.982, 12.518], [0.105, 0.66, 12.228], [1.21, 4.704, 14.503], [7.991, -0.057, 17.772], [6.482, 6.269, 16.138], [4.386, 6.643, 15.629], [6.502, 4.077, 17.728], [6.407, 3.295, 15.651]]}, "run_times": ["melt and quench of 2 cells with the learned potential PET-MAD, 64 runs (164 atoms): 2,567 to 9,556 s each on 4 vCPUs (AMD EPYC, Intel Xeon).", "r²SCAN relaxation in VASP, 128 runs (164 atoms): 756 to 5,720 s each on 16 vCPUs (AMD EPYC, Intel Xeon).", "HSE06 single point in VASP, 4 runs (164 atoms): 1,456 to 2,248 s each on 16 vCPUs (AMD EPYC, Intel Xeon)."]}